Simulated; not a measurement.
{"formula": "RbCdPO4", "space_group": "P2_1/m", "property": "effective masses", "method": {"name": "r²SCAN without spin–orbit coupling or phonons, as the bare bands' conductivity masses, averaged over each edge's carriers at 300 K", "program": "The DFT code and BoltzTraP2 26.3.1", "known_error": "We have no test on bands as narrow as its holes', whose masses depend strongly on the functional, and whose real carriers often hop as small polarons, while in our tests the electrons' masses of 12 semiconductors were 8% off HSE06's."}, "notes": ["A carrier's mass is the harmonic mean over directions.", "The distance to the next band is the least at one k-point, among the states within 0.1 eV of the edge.", "Coordinates of k are in the reciprocal axes of the conventional cell.", "The remaining notes are on the crystal's structure and ground state.", "The gap in r²SCAN is typically 20 to 30% too narrow, by our tests."], "structure": {"cell": {"a": 5.472, "b": 5.72, "c": 7.348, "beta": 107.5}, "sites": [["Rb", "2e", 0.1961, 0.25, 0.4342], ["Cd", "2e", 0.289, 0.25, 0.9664], ["P", "2e", 0.7377, 0.25, 0.8423], ["O", "2e", 0.9025, 0.25, 0.7053], ["O", "2e", 0.9149, 0.25, 0.0489], ["O", "4f", 0.4467, 0.5348, 0.1909]], "relaxed_in": "r²SCAN", "starting_structure": "a calculated one from the Alexandria database"}, "values": {"electron_mass_mₑ": 0.51, "electron_masses_by_direction_mₑ": {"at 2° from a": 0.42, "along b": 0.46, "at 2° from the normal to the ab plane": 0.75}, "electron_density_of_states_mass_mₑ": 0.51, "effective_density_of_conduction_states_at_300_K_per_cm3": 9.3e+18, "conduction_bottom_at": "Γ", "distance_to_the_next_conduction_band_eV": 2.27, "hole_mass_mₑ": 7.1, "hole_masses_by_direction_mₑ": {"at 2° from a": 4.0, "along b": 7.5, "at 2° from the normal to the ab plane": 24}, "hole_density_of_states_mass_mₑ": 11, "effective_density_of_valence_states_at_300_K_per_cm3": 9.6e+20, "valence_top_at": "near k = (0, 0.25, 0.5)", "distance_to_the_next_valence_band_eV": 0.0}, "ground_state": {"method": "r²SCAN", "program": "dft", "energy_above_hull_meV_per_atom": 0, "magnetic_order": "none"}, "run_times": {"this_property": ["r²SCAN single point with band energies, 5 runs (14 atoms, 48 k-points): from 7 s (bands at 296 k-points) to 25 s (bands at 320 k-points) on 16 vCPUs, summing to 66 s.", "r²SCAN single point with band energies (14 atoms, 48 k-points, bands at 1 k-point): 21 s on 4 vCPUs (Intel Xeon).", "BoltzTraP2, band interpolation and Boltzmann transport (14 atoms, 7 bands, 590 irreducible k-points): 8 s on 4 vCPUs (AMD EPYC).", "Together these used 20 vCPU-minutes."]}}